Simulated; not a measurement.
{"formula": "Ba2ScPt4Ga3", "space_group": "P-4m2", "property": "relaxed structure and formation energy", "method": {"name": "r²SCAN", "program": "our DFT code", "known_error": "On alloys and other crystals with few anions or none in our tests, it missed measured formation enthalpies by 0.05 eV per atom and volumes by 1.5% on average. Its competing phases and elements may have used any of our builds. Put on one zero, their energies agreed within 0.13 meV per atom in nine of ten, but about one magnetic run in fifty ended in another state."}, "notes": ["A learned potential took the relaxation's first steps, and DFT finished it. No distortion of lower symmetry was looked for, except any that an order of spins or orbitals brings, so the crystal may be unstable against one.", "The values with spin–orbit coupling rest on a further run, with no atom moved. All the others leave it out. In our tests on six compounds, our DFT code and VASP differed by 0.01 eV per atom on average in the coupling's effect on the formation energy.", "The hull is built from a list of measured and predicted phases of these elements, in the same method. Most of those were relaxed by a learned potential and then loosely by DFT, which in a few left the potential's cell as it was.", "In our tests the cohesive energies of 22 transition metals missed by 0.4 eV per atom on average, and a compound carries its elements' errors in proportion.", "The states at the Fermi level are averaged over about 0.1 eV.", "A label such as Pt1 counts that element's sites, in the structure's order.", "Our list of phases has no other structure of this formula, so none was compared."], "values": {"formation_energy_eV_per_atom": -0.921, "energy_above_hull_meV_per_atom": 79, "cohesive_energy_eV_per_atom": 4.86, "band_gap_eV": 0.0, "states_at_fermi_level_per_eV_per_atom": 0.58, "unenhanced_sommerfeld_coefficient_mJ_per_K2_per_mol_of_atoms": 1.36, "density_g_per_cm3": 10.05, "volume_Å3_per_atom": 21.64, "magnetic_order": "none", "formation_energy_with_spin_orbit_eV_per_atom": -0.895, "band_gap_with_spin_orbit_eV": 0.0, "states_at_fermi_level_with_spin_orbit_per_eV_per_atom": 0.6, "dimensions_of_bonding": 3, "is_polar": false, "nearest_neighbours_Å": {"Pt–Ga": 2.55, "Sc–Pt": 2.69, "Ba–Ga": 3.41}, "neighbours": {"Ba": "6 Ga (4 at 3.41 and 2 at 3.64 Å), 8 Pt at 3.42 Å and 2 Sc at 3.64 Å", "Sc": "4 Pt at 2.69 Å, 4 Ga at 3.14 Å and 4 Ba at 3.64 Å [distorted cuboctahedron]", "Pt1 and Pt2": "4 Ga at 2.55 Å, 4 Pt at 3.14 Å and 4 Ba at 3.42 Å", "Pt3": "2 Sc at 2.69 Å, 3 Ga (2 at 2.69 and 1 at 2.71 Å) and 4 Ba at 3.42 Å", "Ga1": "4 Pt at 2.69 Å, 4 Sc at 3.14 Å and 4 Ba at 3.64 Å [distorted cuboctahedron]", "Ga2": "5 Pt (4 at 2.55 and 1 at 2.71 Å) and 4 Ba at 3.41 Å"}, "lowest_mixture_of_other_formulas": [{"formula": "BaPtGa", "space_group": "P2_13", "share_of_atoms": 0.557, "formation_energy_eV_per_atom": -0.92, "structure_is_from": "OQMD"}, {"formula": "Sc4Pt7Ga6", "space_group": "Im-3m", "share_of_atoms": 0.243, "formation_energy_eV_per_atom": -1.093, "structure_is_from": "Alexandria"}, {"formula": "ScPt2", "space_group": "I4_1/amd", "share_of_atoms": 0.129, "formation_energy_eV_per_atom": -1.218, "structure_is_from": "Alexandria"}, {"formula": "BaPt2Ga2", "space_group": "P2_1/c", "share_of_atoms": 0.071, "formation_energy_eV_per_atom": -0.92, "structure_is_from": "the Materials Project"}], "energy_above_that_mixture_meV_per_atom": 79}, "structure": {"cell": {"a": 4.436, "c": 10.995}, "sites": [["Ba", "2g", 0, 0.5, 0.263], ["Sc", "1a", 0, 0, 0], ["Pt", "1c", 0.5, 0.5, 0.5], ["Pt", "1d", 0, 0, 0.5], ["Pt", "2g", 0, 0.5, 0.8615], ["Ga", "1b", 0.5, 0.5, 0], ["Ga", "2g", 0, 0.5, 0.6151]], "relaxed_in": "r²SCAN", "before_relaxation": {"source": "a calculated one from the Alexandria database", "space_group": "P-4m2", "cell": {"a": 4.494, "c": 10.988}, "sites": [["Ba", "2g", 0, 0.5, 0.2634], ["Sc", "1a", 0, 0, 0], ["Pt", "1c", 0.5, 0.5, 0.5], ["Pt", "1d", 0, 0, 0.5], ["Pt", "2g", 0, 0.5, 0.8622], ["Ga", "1b", 0.5, 0.5, 0], ["Ga", "2g", 0, 0.5, 0.6161]]}}, "notes_on_the_results": {"notes": ["The formation energy is relative to bcc Ba, hcp Sc (ferromagnetic in r²SCAN, unlike the real metal; the moments lower that metal by about 40 meV per Sc atom), fcc Pt and α-Ga.", "No lower state came from starting with parallel spins."]}, "run_times": {"relaxation_and_ground_state": ["The learned potential PET-MAD, first guess at the structure, which DFT may not use (10 atoms): 16 s on 4 vCPUs (Intel Xeon).", "Our DFT code, r²SCAN single point, 5 runs (10 atoms): from 19 s (75 k-points, spin-polarised) to 40 s (384 k-points) on 4 vCPUs, summing to 2.4 min.", "Our DFT code, r²SCAN relaxation (10 atoms, 196 k-points, 5 steps): 14 s on 16 vCPUs (AMD EPYC).", "Our DFT code, r²SCAN single point with band energies (10 atoms, 196 k-points, bands at 121 k-points): 21 s on 16 vCPUs (AMD EPYC).", "Our DFT code, r²SCAN single point with density of states (10 atoms, 147 k-points, 1,176-point k-mesh for the density of states): 12 s on 16 vCPUs (AMD EPYC).", "Our DFT code, r²SCAN+SOC single point with density of states (10 atoms, 147 k-points, 1,176-point k-mesh for the density of states): 53 s on 16 vCPUs (AMD EPYC).", "Together these used 37 vCPU-minutes."]}}